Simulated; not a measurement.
{"formula": "YbFeF6", "space_group": "R-3", "property": "magnetic ground state among collinear orders", "method": {"name": "r²SCAN+U (U = 2.5 eV on Fe)", "program": "dft", "known_error": "On oxides and halides with a U in our tests, it told rightly whether a magnet has a net moment or is an antiferromagnet in 158 of 184, missed measured ordered moments by 0.3 μB on average, and gave an order to 10 of 11 that really have none."}, "notes": ["The moments are spins alone, and a site's is that within a sphere whose radius is about 0.4 of its atom's shortest bond.", "The values with spin–orbit coupling rest on a further run, with no atom moved and the spins started along c. All the others leave it out.", "r²SCAN binds trivalent Yb too weakly, by about 0.6 eV for each Yb atom beyond its usual error, and divalent YbCl₂ by 0.4, in our tests against measurement. It also puts Yb's filled 4f levels too high, which narrows the gap of a compound of divalent Yb or closes it.", "Beside the open 4f shell of trivalent Ce, Eu or Yb, the gap in r²SCAN+U usually opens at the 4f levels, and was 4 to 8 times too narrow in our tests on five oxides.", "With spin–orbit coupling a gap in r²SCAN+U is usually too narrow, so it needn't be nearer the real one than the gap without."], "caution": "Some of these results are doubtful; see the notes after them.", "values": {"magnetic_order": "ferrimagnetic", "kind_of_order_is_decided_in_this_method": false, "net_moment_μB_per_formula_unit": 4.0, "magnetisation_T": 0.38, "site_moments_μB": {"Yb": -0.95, "Fe": 4.12, "F": 0.08}, "with_spin_orbit": {"sizes_of_spin_moments_μB": {"Yb": 0.87, "Fe": 4.11}, "net_spin_moment_μB_per_formula_unit": 4.08}, "without_it_on_the_same_k_points": {"sizes_of_spin_moments_μB": {"Yb": 0.95, "Fe": 4.12}, "net_spin_moment_μB_per_formula_unit": 4.0}, "list_of_orders": null}, "structure": {"cell": {"a": 5.509, "c": 14.025}, "sites": [["Yb", "3a", 0, 0, 0], ["Fe", "3b", 0, 0, 0.5], ["F", "18f", 0.0837, 0.3535, 0.0869]], "relaxed_in": "r²SCAN+U (U = 2.5 eV on Fe)", "starting_structure": "a calculated one from the Open Quantum Materials Database"}, "ground_state": {"method": "r²SCAN+U", "program": "dft", "energy_above_hull_meV_per_atom": 41}, "notes_on_the_results": {"notes": ["The crystal's relaxation moved far from the starting structure.", "The magnetic order is undecided, since the states that were compared may fill their orbitals differently. The values are for the one that ends lowest. Spins are opposed in all of the Fe–Yb pairs at 3.95 Å and in none of the Fe–Fe pairs at 5.51 Å.", "This is the lowest state found from seven collinear starts. With the two compared states relaxed and with the full k-points, this state lies 7.5 meV per Yb or Fe atom below parallel spins.", "The rougher runs and the final ones disagree, so the differences from parallel spins in the rougher runs aren't couplings of the spins, and the order is in doubt.", "A run that starts from free atoms' orbitals, with high parallel spins, ends instead in a metal with moments of 1.0 μB. That lies 351 meV per atom above the lowest state that a search of the orbitals finds, with both on a starting guess that a learned potential had relaxed and DFT hadn't.", "A run with spin–orbit coupling can settle in several states, so it was started both afresh and from the saved density of a run without the coupling. The start from the density gives the values with the coupling, since it ended 200 meV per Yb atom below the fresh start, which had a gap of 0.21 eV. These starts can't rule out a still lower state. Each run that read the density was on the DFT code, and its time includes a repeat of the run that saved it."]}}